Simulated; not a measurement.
{"formula": "YbRh3B2", "space_group": "P6/mmm", "property": "optical response and colour of a metal", "method": {"name": "r²SCAN", "program": "dft", "known_error": "In our tests on 21 metals, its reflectance near 633 nm missed the measured one by 4 percentage points in the median, but by 19 to 28 in copper, TiN and AuAl₂, and in an earlier test by 38 in VN."}, "notes": ["The spectrum is that of independent particles, without local fields or spin–orbit coupling. The free electrons' damping isn't calculated, but taken as 0.1 eV. The transitions between bands are smeared by 0.1 eV, and their lifetimes, which would smooth peaks and dips, are left out.", "A reflectance is a flat surface's at normal incidence, and the colour is that of its mirror reflection in daylight. They and ε are means over polarisations. The film is free-standing and has that mean ε, and the sunlight is AM1.5G. The sphere is far smaller than the wavelength, and a value for a range is a mean over photon energy.", "These are the figures of the magnetic order that is given, and can change much with that order. The plasma energy and colour can be far off if the moments are false. Correlation, which makes the electrons of a narrow f band heavier, is left out, so the real plasma energies are probably lower. r²SCAN misplaces the f levels of Yb, so the transitions from or to them are unreliable.", "The lowest plasmon is taken as the first energy at which ε₁ rises through zero with an ε₂ under 2, or under 5 if that zero is sharp. The strongest peak of energy loss can lie far higher. Over 8 eV ε₁ often grazes zero, so the plasmon can be many eV wide, and another zero could have counted. Its energy hasn't been tested against measurement.", "The remaining notes are on the crystal's structure and ground state.", "r²SCAN binds trivalent Yb too weakly, by about 0.6 eV for each Yb atom beyond its usual error, and divalent YbCl₂ by 0.4, in our tests against measurement. It also puts Yb's filled 4f levels too high, which narrows the gap of a compound of divalent Yb or closes it."], "caution": "The crystal's structure or ground state is in some doubt; see the notes after the results.", "structure": {"cell": {"a": 5.532, "c": 2.936}, "sites": [["Yb", "1a", 0, 0, 0], ["Rh", "3g", 0.5, 0, 0.5], ["B", "2c", "1/3", "2/3", 0]], "relaxed_in": "r²SCAN", "starting_structure": "a calculated one from the Materials Project"}, "values": {"unscreened_plasma_energy_of_free_electrons_eV": 2.94, "least_unscreened_plasma_energy_over_polarisations_eV": 2.61, "polarisation_of_plasmon_and_onset": "along c", "lowest_plasmon_eV": 13.28, "interband_onset_eV": null, "reflectance_percent": {"450 nm": 43, "550 nm": 49, "633 nm": 53, "650 nm": 54}, "permittivity_at_633_nm": {"ε1": -0.62, "ε2": 20}, "interband_ε2": {"0.5 eV": 72, "0.75 eV": 33, "1 eV": 20, "1.25 eV": 20, "1.5 eV": 18, "2 eV": 18, "3 eV": 12, "5 eV": 6.8}, "plasmonic_quality_−ε1/ε2_at_633_nm": 0.03, "colour_CIELAB": {"L*": 76, "a*": 0, "b*": 7, "C*": 7}, "sunlight_absorbed_by_an_opaque_piece_percent": 47, "daylight_through_a_10_nm_film_percent": 28, "width_of_hyperbolic_range_eV": 0.0, "absorption_of_a_small_sphere_in_water_um2_per_um3": {"400 to 700 nm": 16, "700 to 1350 nm": 6.0}, "mean_interband_ε2_from_800_to_2500_nm": 29}, "ground_state": {"method": "r²SCAN", "program": "dft", "energy_above_hull_meV_per_atom": 0, "magnetic_order": "antiferromagnetic", "kind_of_order_is_decided_in_this_method": false}, "notes_on_the_results": {"notes": ["The free electrons' plasma energy is 2.94 eV (2.6 across c and 3.5 along c). The plasmon is given for light polarised along c, where the crystal conducts best. That polarisation's ε₁ first rises through zero at 1.21 eV, but with an ε₂ of 16 that is too damped to count as a plasmon. The lowest zero that is sharp, or has little loss, is the plasmon at 13.28 eV.", "Up to 8 eV, the mean ε₂ of the transitions between bands has a local peak of 26 at 1.8 eV. For light polarised along c, the ε₂ of the transitions between bands is already over 1 at 0.3 eV, the lowest energy that is looked at, so no onset is given. A clear window, in which it stays under 1 just above the plasmon, is looked for only where the plasmon lies under 5 eV.", "At 633 nm, by axis, ε is 2.5 + 16i across c and −6.9 + 26i along c. Depending on the polarisation, it reflects 48% across c and 63% along c, a contrast of 15 points.", "The absorption of a small sphere of it in water has no strong, clear peak between 0.5 and 5 eV, but rises to 53 μm² per μm³ by 5 eV. The sphere's plasmon needs ε₁ near −3.5 and a small ε₂.", "From 1.82 eV to 2.75 eV, ε₁ is negative for one polarisation and positive for another, and that is the widest of several such stretches. But to count as hyperbolic it has to be larger in size than ε₂ in both, and no such range is 0.05 eV wide. Within that stretch it comes nearest at 2.12 eV, where ε is 3.3 + 15i across c and −4.2 + 19i along c.", "The remaining notes are on the crystal's structure and ground state.", "The magnetic order is undecided, since the lowest states are too close to rank with confidence. DFT often gives a metal weak moments that the real one lacks, so this one's may not be real.", "Spin–orbit coupling takes the ground state's density of states at the Fermi level from 0.65 to 1.09 per eV per atom. So large a change may come from a sharp peak, and is then unreliable."]}, "run_times": {"this_property": ["r²SCAN single point with independent-particle optics (12 atoms, 9×9×9 k-mesh, 90 empty bands, spin-polarised): 34 min on 16 vCPUs (AMD EPYC)."]}}